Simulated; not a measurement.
{"title": "an adsorbed TiF₃ taking F from the terrace, and leaving as TiF₄, on Ti(0001) with 1 F on the cell's terrace", "sort": "a metal adatom's uptake of a ligand, and its desorption", "process": "chemical etching, by neutral molecules or atoms in a vacuum, with no ions, light or solvent", "equation": "*TiF₃ + *F → TiF₄(g)", "notation": "A star marks an atom or group that is bound to the metal, and (g) one molecule in the gas. The adatom is written with every ligand that touches it, whether or not that also touches the terrace.", "surface": "Ti(0001), with one Ti adatom as *TiF₃, and 1 further F on the terrace in each cell (0.8 per nm²). A learned potential relaxed 240 arrangements, and DFT 3 of the lowest that have just those ligands on the adatom, a further F near it and a whole terrace. The lowest that kept those ligands and the terrace in DFT is used, and another form may be lower.", "series": [{"series": "A metal's adatom takes a ligand from the terrace and desorbs (the element that it takes: F; the atoms of that element that it already has: 3; its other ligands, which are O atoms: 0; the atoms of that element on the cell's terrace: 1)", "what_changes": "the metal and its face", "here": "Ti on Ti(0001)"}, {"series": "A metal's adatom takes a ligand from the terrace and desorbs (the metal and its face: Ti on Ti(0001); the atoms of that element that it already has: 3; its other ligands, which are O atoms: 0; the atoms of that element on the cell's terrace: 1)", "what_changes": "the element that it takes", "here": "F"}, {"series": "A metal's adatom takes a ligand from the terrace and desorbs (the metal and its face: Ti on Ti(0001); the element that it takes: F; its other ligands, which are O atoms: 0; the atoms of that element on the cell's terrace: 1)", "what_changes": "the atoms of that element that it already has", "here": 3}, {"series": "A metal's adatom takes a ligand from the terrace and desorbs (the metal and its face: Ti on Ti(0001); the element that it takes: F; the atoms of that element that it already has: 3; its other ligands, which are O atoms: 0)", "what_changes": "the atoms of that element on the cell's terrace", "here": 1}], "method": {"slab": "The slab was cut from the bulk crystal, with 4 atomic layers. The lowest 2 are held at the bulk's places. For this record DFT relaxed all but the 32 held atoms of the slab's 69 (Ti₆₅F₄), in a periodic cell of 11.71 by 11.71 Å at 120° (1.19 nm²) that is 22.5 Å high.", "dft": "Plane-wave PAW DFT, with a cutoff of 570 eV (around which the plane waves fade out), a 3×3 mesh of k-points centred on Γ, Gaussian smearing of 0.2 eV and a dipole correction. Each gas is one molecule in a box, at the same cutoff. Structures were converged on r²SCAN+rVV10's own forces, to 0.03 eV/Å unless a doubt says otherwise, by our optimiser, in which a learned potential only chooses the next point. Each energy is then a single point with a search for lower electronic states, magnetic ones included. That search keeps the metal's magnetic order.", "search": "Paths were searched with the potential PET-MAD (PET-MAD-S 1.6, learned from r²SCAN without spin), with D3(BJ) added. From 2 choices of reacting atoms it relaxed 94 poses with the bonds half made, tried to climb from 0 of them to saddles, and drove the bonds from 10 other starts, and found 3 paths, repeats included. The choices were of these sorts: with F pulled along the terrace; with F pulled off the terrace. 2 of the lowest paths were then tried in DFT. The record gives the lowest, preferring those without side reactions. Each saddle has a negative curvature in DFT, and was followed down on both sides. A lower path, or another reaction altogether, may exist. Beside those counts, a second search from 20 new starts, with another learned potential, offered DFT one further path. A further search with the first potential set a terrace's F down all around the group, and pulled it in from 8 places where it came to rest. That gave no path, or none that looked clearly better, for DFT to follow. The path leaves out a move of over 1 Å on the terrace. So a learned potential tried 260 hops, turns and uptakes, in search of a whole route, with any minima that the terrace's symmetry or an exchange of like atoms relates taken as one. DFT sized 1 route, by a few steps of relaxation at new minima, and across the proposed modes of new saddles.", "zero_point_terms": "They are harmonic, from the vibrations of 9 atoms at and around the reacting bonds, with all the others held.", "warnings": "The optimiser's points go through the program's interface for dynamics, which can warn of a trajectory's energy whenever the search jumps to an unrelated structure. A real change of electronic state at a given structure shows against its single point, and is then listed as a doubt."}, "known_errors": ["This sort of step hasn't been checked against measurements. In a related check of 14 measured bonds of H, O, Cl and I atoms to metals, r²SCAN+rVV10 overbound by a mean 12% (28% in the four with a halogen), where RPBE erred by 5%.", "In 25 such steps whose site and path were searched again, from other seeds and harder, the barrier moved by a mean 0.09 eV (16%). It fell by 0.1 to 0.2 eV in four, and rose by 0.1 to 0.5 eV in six. ", "Energies are electronic ones, extrapolated to no smearing, with no zero-point, thermal or entropy terms and no spin–orbit coupling. They hold for this slab and coverage, and the slab's size wasn't varied for this case.", "The adatom stands for one that a step edge, an ion or earlier etching has supplied, and the cost of making it isn't included. Real metals often etch through a thicker reacted layer, or as dimers and trimers, which weren't calculated."], "reacting_bonds": {"mechanism_searched": "The adatom binds one more F, which may also stay bound to the terrace. The path ends at the adsorbed TiF₄, if that has a minimum, and the desorption is then given only as an energy.", "bonds_to_form": ["Ti65–F69"], "bonds_free_to_break_or_stay": ["Ti49–F69", "Ti61–F69", "Ti64–F69"]}, "outcome": "One saddle was found on the path. The step's largest rise is from the surface before the step to the products apart. The barrier counts from before a move of 1.9 Å to the path's start, whose own saddle wasn't located. At the path's end the new ligand is on 2 terrace atoms.", "values": [{"quantity": "barrier", "definition": "The energy of the saddle less that of the surface before the step. The path itself starts 0.24 eV above the latter, and no saddle between those two was converged.", "eV": {"r²SCAN+rVV10": 0.59, "rev-vdW-DF2": 0.64, "RPBE": 0.56}, "agreement": "The slab's 2 methods with dispersion span 0.05 eV, or 8% of r²SCAN+rVV10's value.", "zero_point_term_to_add_eV": {"r²SCAN+rVV10": -0.02}}, {"quantity": "reverse barrier", "definition": "The energy of the saddle less that of the path's end.", "eV": {"r²SCAN+rVV10": 0.14, "rev-vdW-DF2": 0.16, "RPBE": 0.17}, "agreement": "The slab's 2 methods with dispersion span 0.02 eV, or 14% of r²SCAN+rVV10's value.", "zero_point_term_to_add_eV": {"r²SCAN+rVV10": -0.01}}, {"quantity": "largest rise", "definition": "Each method's own largest rise from one state to a later one, between the reactants and the products, among the states that it calculated. In r²SCAN+rVV10 it's from the surface before the step to the products apart.", "eV": {"r²SCAN+rVV10": 4.14, "rev-vdW-DF2": 4.09, "RPBE": 2.31}, "agreement": "The slab's 2 methods with dispersion span 0.05 eV, or 1% of r²SCAN+rVV10's value.", "zero_point_term_to_add_eV": {"r²SCAN+rVV10": -0.01}}, {"quantity": "reaction energy", "definition": "The energy of the products apart less that of the surface before the step. It's negative where the step releases energy. The surface after was relaxed from this path's end, and may not be in its lowest form.", "eV": {"r²SCAN+rVV10": 4.14, "rev-vdW-DF2": 4.09, "RPBE": 2.31}, "zero_point_term_to_add_eV": {"r²SCAN+rVV10": -0.01}}, {"quantity": "reaction energy before anything leaves", "definition": "The energy of the path's end less that of the surface before the step. The path's end may not be the adsorbed product's lowest form.", "eV": {"r²SCAN+rVV10": 0.46, "rev-vdW-DF2": 0.48, "RPBE": 0.39}, "zero_point_term_to_add_eV": {"r²SCAN+rVV10": -0.01}}, {"quantity": "desorption energy of what leaves", "definition": "The energy of the products apart less that of the path's end. It includes the surface's relaxation afterwards, and no barrier to it was searched for. The path's end may not be the adsorbed product's lowest form.", "eV": {"r²SCAN+rVV10": 3.69, "rev-vdW-DF2": 3.61, "RPBE": 1.93}, "zero_point_term_to_add_eV": {"r²SCAN+rVV10": 0.0}}, {"quantity": "reaction energy to the lowest adsorbed product found", "definition": "The energy of the lowest adsorbed product of a separate search, to which no path was calculated, less that of the surface before the step. In it the adatom is on 6 terrace atoms, and has F at 1.98 Å (on 1 terrace atom), F at 1.98 Å (on 1 terrace atom), F at 2.07 Å (on 2 terrace atoms) and F at 2.09 Å (on 2 terrace atoms).", "eV": {"r²SCAN+rVV10": 0.33, "rev-vdW-DF2": 0.17, "RPBE": -0.01}}, {"quantity": "desorption energy from the lowest adsorbed product found", "definition": "The energy of the products apart less that of this adsorbed product. No barrier to it was searched for.", "eV": {"r²SCAN+rVV10": 3.81, "rev-vdW-DF2": 3.91, "RPBE": 2.32}}], "rate_constants": {"about": "log₁₀ of rates in s⁻¹ over one saddle at one site, by harmonic transition-state theory. Each takes its method's energies, and r²SCAN+rVV10's quantum vibrations of the atoms that the zero-point terms cover, with those under 50 cm⁻¹ raised to that. The spread is that of the methods with dispersion. It isn't the whole error, since tunnelling, other paths, anharmonic motion and the other atoms' entropy are left out. None is given where a barrier is too low for the theory, or from a molecule that the method binds by under 3kT. They haven't been checked against measurements, and aren't rates of growth or etching.", "tables": [{"of": "From the surface before the step over the saddle. The products lie above this saddle, so the whole step can be far slower.", "rates": [{"celsius": 25, "log10_per_second": {"r²SCAN+rVV10": 3.1, "rev-vdW-DF2": 2.3, "RPBE": 3.6}, "spread_in_decades": 0.8}, {"celsius": 250, "log10_per_second": {"r²SCAN+rVV10": 7.4, "rev-vdW-DF2": 6.9, "RPBE": 7.7}, "spread_in_decades": 0.5}, {"celsius": 600, "log10_per_second": {"r²SCAN+rVV10": 9.6, "rev-vdW-DF2": 9.4, "RPBE": 9.8}, "spread_in_decades": 0.2}]}, {"of": "Backwards from the path's end over the saddle.", "rates": [{"celsius": 25, "log10_per_second": {"r²SCAN+rVV10": 10.3, "rev-vdW-DF2": 10.0, "RPBE": 9.8}, "spread_in_decades": 0.3}, {"celsius": 250, "log10_per_second": {"r²SCAN+rVV10": 11.3, "rev-vdW-DF2": 11.1, "RPBE": 11.0}, "spread_in_decades": 0.2}, {"celsius": 600, "log10_per_second": {"r²SCAN+rVV10": 11.8, "rev-vdW-DF2": 11.7, "RPBE": 11.6}, "spread_in_decades": 0.1}]}]}, "notes": ["rev-vdW-DF2's values are less sure, since the program warned of the surface before the step, the saddle, the path's end and the surface after the step (unconfirmed state).", "In rev-vdW-DF2 the atoms' moments differ much from r²SCAN+rVV10's in the surface before the step, the saddle, the path's end and the surface after the step.", "In RPBE the atoms' moments differ much from r²SCAN+rVV10's in the surface before the step, the saddle, the path's end and the surface after the step."], "states": {"about": "All of these are r²SCAN+rVV10's, unless a key names another method. An atom's number is its place in the cell, and a bonded neighbour is any atom within about 1.3 times the sum of the covalent radii, which at a saddle can be a mere contact. Energies count from the surface before the step, with any arriving gas far away. An imaginary wavenumber is from DFT's curvature along a direction that the optimiser's model gave, so its size is a lower limit. Bader's charges are left out where their basins were doubtful, and on a slab with covalent bonds between like atoms, where their signs can mislead. Löwdin's are on another scale, and are too positive by the electrons that their orbitals miss, as their mean shows. Atoms' moments are Hirshfeld's. Where a molecule has no bound empty level, its LUMO is a state of its box. A d band's centre is taken from 10 eV below the Fermi level to 5 eV above. The dipole is the whole cell's, and is positive where its positive end is on top.", "in_order": [{"state": "the surface before the step", "is": "a minimum", "energy_eV": 0.0, "lengths_Å": {"Ti65–F69": 4.39, "Ti49–F69": 2.09, "Ti61–F69": 2.09, "Ti64–F69": 2.07}, "bonded_neighbours_Å": {"Ti49": "F69 2.09, F66 2.24, 10 Ti at 2.77 to 3.05", "Ti61": "F69 2.09, 9 Ti at 2.75 to 3.04", "Ti64": "F69 2.07, 9 Ti at 2.78 to 3.05", "Ti65": "F66 2.03, F68 2.12, F67 2.17, Ti54 2.32, Ti53 2.97, Ti49 3.01, Ti58 3.05, Ti50 3.19, Ti59 3.28", "F69": "Ti64 2.07, Ti61 2.09, Ti49 2.09"}, "loewdin_charges_e": {"Ti49": 0.47, "Ti61": 0.33, "Ti64": 0.35, "Ti65": 0.7, "F69": -0.5, "mean of all atoms": 0.16}, "moments_muB": {"cell": 6.45, "Ti49": -0.79, "Ti61": -0.98, "Ti64": -0.97, "Ti65": 0.86, "F69": -0.05}, "work_function_eV": 3.82, "d_band_centres_from_the_fermi_level_eV": {"Ti49": 1.0, "Ti61": 0.96, "Ti64": 0.95, "Ti65": 1.07}, "cell's_moment_by_method_muB": {"r²SCAN+rVV10": 6.4, "rev-vdW-DF2": 11.1, "RPBE": 8.0}, "dipole_e_Å": 0.18}, {"state": "the path's start", "is": "a minimum", "energy_eV": 0.24, "lengths_Å": {"Ti65–F69": 3.55, "Ti49–F69": 2.11, "Ti61–F69": 2.09, "Ti64–F69": 3.66}, "other_bonds_since_the_reactants": "Ti50–F69 and Ti55–F66 formed, and Ti49–F66 parted"}, {"state": "the saddle", "is": "a saddle", "energy_eV": 0.59, "lengths_Å": {"Ti65–F69": 2.69, "Ti49–F69": 2.02, "Ti61–F69": 2.94, "Ti64–F69": 4.06}, "angles_deg": {"Ti49–F69–Ti65": 84, "Ti61–F69–Ti65": 144, "Ti64–F69–Ti65": 129}, "imaginary_wavenumber_per_cm": 147, "bonded_neighbours_Å": {"Ti49": "F69 2.02, 10 Ti at 2.75 to 3.20", "Ti61": "9 Ti at 2.76 to 3.03", "Ti64": "9 Ti at 2.75 to 3.07", "Ti65": "F66 2.07, F67 2.11, F68 2.17, Ti54 2.30, Ti58 3.05, Ti53 3.10, Ti59 3.11, Ti55 3.14, Ti50 3.16, Ti49 3.20", "F69": "Ti49 2.02, Ti50 2.09"}, "loewdin_charges_e": {"Ti49": 0.37, "Ti61": 0.24, "Ti64": 0.21, "Ti65": 0.76, "F69": -0.53, "mean of all atoms": 0.16}, "moments_muB": {"cell": 5.96, "Ti49": -0.74, "Ti61": -1.33, "Ti64": -1.49, "Ti65": 0.91, "F69": -0.05}, "work_function_eV": 3.88, "dipole_e_Å": 0.15, "other_bonds_since_the_reactants": "Ti50–F69 and Ti55–F66 formed, and Ti49–F66 parted"}, {"state": "the path's end", "is": "a minimum", "energy_eV": 0.46, "lengths_Å": {"Ti65–F69": 2.09, "Ti49–F69": 2.06, "Ti61–F69": 3.56, "Ti64–F69": 4.36}, "bonded_neighbours_Å": {"Ti49": "F69 2.06, 10 Ti at 2.79 to 3.13", "Ti61": "9 Ti at 2.74 to 3.06", "Ti64": "9 Ti at 2.75 to 3.06", "Ti65": "F66 2.08, F67 2.08, F68 2.09, F69 2.09, Ti54 2.28, Ti50 3.04, Ti58 3.05, Ti49 3.13, Ti53 3.13, Ti59 3.18, Ti55 3.18", "F69": "Ti49 2.06, Ti65 2.09, Ti50 2.27"}, "loewdin_charges_e": {"Ti49": 0.36, "Ti61": 0.2, "Ti64": 0.22, "Ti65": 0.87, "F69": -0.52, "mean of all atoms": 0.16}, "moments_muB": {"cell": 4.5, "Ti49": -0.91, "Ti61": -1.38, "Ti64": -1.43, "Ti65": 0.25, "F69": -0.05}, "work_function_eV": 3.89, "dipole_e_Å": 0.14, "other_bonds_since_the_reactants": "Ti50–F69 and Ti55–F66 formed, and Ti49–F66 parted"}, {"state": "the surface after the step", "is": "a minimum", "bonded_neighbours_Å": {"Ti49": "9 Ti at 2.77 to 2.93", "Ti61": "9 Ti at 2.78 to 2.93", "Ti64": "9 Ti at 2.77 to 2.93"}, "loewdin_charges_e": {"Ti49": 0.2, "Ti61": 0.21, "Ti64": 0.2, "mean of all atoms": 0.18}, "moments_muB": {"cell": 0.58, "Ti49": -1.5, "Ti61": -1.5, "Ti64": -1.5}, "work_function_eV": 4.06, "cell's_moment_by_method_muB": {"r²SCAN+rVV10": 0.6, "rev-vdW-DF2": 13.9, "RPBE": 1.9}, "dipole_e_Å": 0.01}, {"state": "the leaving gas", "is": "a molecule of TiF₄", "lengths_Å": {"Ti65–F69": 1.75}, "bonded_neighbours_Å": {"Ti65": "F67 1.75, F69 1.75, F68 1.75, F66 1.75", "F69": "Ti65 1.75"}, "bader_charges_e": {"Ti65": 2.43, "F69": -0.61}, "loewdin_charges_e": {"Ti65": 1.72, "F69": -0.4, "mean of all atoms": 0.02}, "homo_lumo_gap_eV": {"r²SCAN+rVV10": 6.94}}]}, "structures": {"about": "Positions in Å of the reacting groups and the atoms that hold them, with the vacuum along +z. The minima and saddles are r²SCAN+rVV10's. The slab is periodic in its plane, so two bonded atoms may be printed a cell apart.", "the path's start": "Ti49 1.53 0.95 13.00; Ti50 0.09 3.42 13.20; Ti53 4.29 1.01 13.17; Ti54 2.89 3.34 12.29; Ti55 1.49 5.77 13.16; Ti58 5.75 3.39 13.22; Ti59 4.33 5.80 13.08; Ti61 -1.36 0.92 13.00; Ti64 -0.03 -1.74 12.97; Ti65 3.06 3.55 14.59; F66 1.21 4.31 14.85; F67 4.85 4.64 14.72; F68 4.77 2.21 14.77; F69 0.06 1.65 14.35", "the saddle": "Ti49 1.55 0.96 13.07; Ti50 0.11 3.42 13.22; Ti53 4.30 0.97 13.14; Ti54 2.92 3.34 12.25; Ti55 1.50 5.77 13.12; Ti58 5.73 3.40 13.26; Ti59 4.34 5.79 13.10; Ti61 -1.45 0.85 12.94; Ti64 -0.01 -1.69 12.98; Ti65 2.98 3.40 14.55; F66 1.22 4.47 14.78; F67 4.71 4.59 14.75; F68 4.74 2.16 14.76; F69 0.70 1.96 14.60", "the path's end": "Ti49 1.53 0.93 13.10; Ti50 0.15 3.40 13.27; Ti53 4.32 0.93 13.10; Ti54 2.93 3.38 12.23; Ti55 1.49 5.80 13.09; Ti58 5.71 3.40 13.27; Ti59 4.36 5.80 13.09; Ti61 -1.48 0.84 12.89; Ti64 -0.02 -1.67 12.99; Ti65 2.93 3.35 14.52; F66 1.27 4.59 14.77; F67 4.58 4.59 14.77; F68 4.59 2.10 14.77; F69 1.26 2.10 14.77"}, "notes_on_the_results": {"doubts": ["This slab's lowest state is magnetic in r²SCAN+rVV10, and more weakly so in RPBE, which wasn't checked against a measurement."]}, "run_times": ["search for an adatom's site with the learned potential PET-MAD and D3(BJ), 2 runs (69 atoms): 461 to 498 s each on 16 vCPUs (AMD EPYC).", "r²SCAN+rVV10 relaxation, with the learned potential PET-MAD choosing the steps, 10 runs (64 to 69 atoms): 400 to 5,797 s each on 32 vCPUs (AMD EPYC, AMD EPYC 9755, Intel Xeon).", "r²SCAN+rVV10 single point, with a search for lower electronic states, 12 runs (64 to 69 atoms): 287 to 3,216 s each on 32 vCPUs (AMD EPYC, AMD EPYC 9755, Intel Xeon).", "r²SCAN+rVV10 relaxations of a molecule in the DFT code, from several shapes and spins (5 atoms): 110 s on 8 vCPUs (AMD EPYC).", "search for the step's paths with the learned potential PET-MAD and D3(BJ) (69 atoms): 1,977 s on 16 vCPUs (AMD EPYC).", "starts for a second search with the learned potential PET-MAD and D3(BJ) (69 atoms): 245 s on 8 vCPUs (AMD EPYC).", "searches for saddles and their ends with a learned potential, and not DFT, 6 runs (69 atoms): 78 to 223 s each on one shared H100.", "single points on a second search's paths with the learned potential PET-MAD and D3(BJ) (69 atoms): 33 s on 4 vCPUs (Intel Xeon).", "r²SCAN+rVV10 search for saddles and their ends in the DFT code, with the learned potential PET-MAD choosing the steps (69 atoms): 2,122 s on 32 vCPUs (Intel Xeon).", "r²SCAN+rVV10 relaxation of a molecule in the DFT code, with the learned potential PET-MAD choosing the steps, 2 runs (5 atoms): 59 to 62 s each on 8 vCPUs (Intel Xeon).", "r²SCAN+rVV10 single point of a molecule in the DFT code, with a search for lower electronic states, 2 runs (5 atoms): 80 to 84 s each on 8 vCPUs (Intel Xeon).", "rev-vdW-DF2 single point of a molecule in the DFT code, with a search for lower electronic states (5 atoms): 24 s on 8 vCPUs (Intel Xeon).", "RPBE single point of a molecule in the DFT code, with a search for lower electronic states (5 atoms): 12 s on 8 vCPUs (Intel Xeon).", "rev-vdW-DF2 single point, with a search for lower electronic states, 2 runs (69 atoms): 851 to 1,591 s each on 32 vCPUs (Intel Xeon).", "RPBE single point, with a search for lower electronic states, 2 runs (69 atoms): 205 to 476 s each on 32 vCPUs (AMD EPYC, Intel Xeon).", "rev-vdW-DF2 single points on 3 structures in the DFT code, with a search for lower electronic states (69 atoms): 11,917 s on 32 vCPUs (Intel Xeon).", "RPBE single points on 3 structures in the DFT code, with a search for lower electronic states (69 atoms): 1,679 s on 32 vCPUs (AMD EPYC 9755).", "r²SCAN+rVV10 force constants by finite differences in the DFT code, 4 runs (64 to 69 atoms): 2,054 to 2,742 s each on 32 vCPUs (Intel Xeon).", "r²SCAN+rVV10 force constants by finite differences in the DFT code (5 atoms): 164 s on 8 vCPUs (Intel Xeon).", "search for paths from an adatom's other sides with the learned potential PET-MAD and D3(BJ) (69 atoms): 1,096 s on 16 vCPUs (AMD EPYC).", "relaxations with a learned potential, and not DFT (69 atoms): 1 s on one shared H100.", "r²SCAN+rVV10 rough relaxation of a proposed saddle across its mode in the DFT code, with the learned potential PET-MAD choosing the steps, 7 runs (69 atoms): 706 to 1,292 s each on 32 vCPUs (AMD EPYC 9755).", "r²SCAN+rVV10 rough relaxation of a proposed minimum in the DFT code, with the learned potential PET-MAD choosing the steps, 6 runs (69 atoms): 914 to 1,441 s each on 32 vCPUs (AMD EPYC 9755)."]}